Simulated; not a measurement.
{"series": "Capture at the levels of Al_Si–C_i in 4H-SiC", "what_changes": "the charge", "about": "These values are gathered from the members' own records, and the series may have further members that aren't given here. A pair of members is compared in the methods that have both. The methods disagree on it if two put it in opposite orders, each by more than any stated margin, and it's otherwise too close to tell if one is within that margin. Signs are counted likewise. A percentage is null where the mean size is within the margin. Agreement between methods doesn't show that they're right.", "quantities": [{"quantity": "the level above the valence band, in eV", "methods_and_checks": ["DFT, in supercells of 120 to 224 sites, with the screened hybrid HSE06, r²SCAN with 1/ε∞ of exact exchange (DD-r²SCAN), the middle-range hybrid HISS and plain r²SCAN. Each has its own band edges and its own curves, along the line between the two charges' minima. A small v is a vacancy. HSE06's levels passed their lab check, missing 55 measured ones, mostly in Si, Ge and GaN, by 0.13 eV on average (10% of the gap), while HISS's and r²SCAN's failed it. HSE06's differences within a host missed by 0.14 eV, nearly their own mean size, its only three in oxides were about 0.4 eV too shallow, and no gate oxide or silicon nitride was checked."], "members": [{"member": "(+3/+2)", "note": "It lies on the quasi-cubic site of Si. +2 is never the stable charge. Its own record has further notes. In Al_Si–C_i(+2), Al has left its site. It's outside the gap in r²SCAN.", "HSE06": 0.39, "DD-r²SCAN": 0.46, "HISS": 0.65, "r²SCAN": -0.03}, {"member": "(0/-1)", "note": "It lies on the quasi-cubic site of Si.", "HSE06": 2.03, "DD-r²SCAN": 2.21, "HISS": 2.36, "r²SCAN": 1.67}], "agreement": {"margin": 0.03, "all methods": {"on_each_member's_sign": {"disagree": 0}, "on_each_pair's_order": {"disagree": 0}}, "DD-r²SCAN against HSE06": {"on_each_member's_sign": {"agree": 2, "disagree": 0}, "on_each_pair's_order": {"disagree": 0}, "mean_difference": 0.125, "mean_absolute_difference_as_percent_of_the_mean_size": 10.3, "mean_absolute_difference_in_changes_between_members_as_percent_of_their_mean_size": 6.7}, "HISS against HSE06": {"on_each_member's_sign": {"agree": 2, "disagree": 0}, "on_each_pair's_order": {"disagree": 0}, "mean_difference": 0.295, "mean_absolute_difference_as_percent_of_the_mean_size": 24.4, "mean_absolute_difference_in_changes_between_members_as_percent_of_their_mean_size": 4.3}, "r²SCAN against HSE06": {"on_each_member's_sign": {"disagree": 0}, "on_each_pair's_order": {"disagree": 0}, "mean_difference": -0.39, "mean_absolute_difference_as_percent_of_the_mean_size": 32.2, "mean_absolute_difference_in_changes_between_members_as_percent_of_their_mean_size": 3.7}}}, {"quantity": "the mean of the two charges' relaxation energies, in eV", "methods_and_checks": ["DFT, in supercells of 120 to 224 sites, with the screened hybrid HSE06, r²SCAN with 1/ε∞ of exact exchange (DD-r²SCAN), the middle-range hybrid HISS and plain r²SCAN. Each has its own band edges and its own curves, along the line between the two charges' minima. A small v is a vacancy. These missed their lab check: 20 in HSE06, mostly in GaN, were too large by 0.17 eV on average (53% of their mean), as an offset and not a factor, though changes within a host were good to 28%."], "members": [{"member": "(+3/+2)", "note": "It lies on the quasi-cubic site of Si. +2 is never the stable charge. Its own record has further notes. In Al_Si–C_i(+2), Al has left its site.", "HSE06": 0.7, "DD-r²SCAN": 0.69, "HISS": 0.83, "r²SCAN": 0.57}, {"member": "(0/-1)", "note": "It lies on the quasi-cubic site of Si.", "HSE06": 0.53, "DD-r²SCAN": 0.55, "HISS": 0.61, "r²SCAN": 0.49}], "agreement": {"margin": 0.03, "all methods": {"on_each_member's_sign": {"agree": 2, "disagree": 0}, "on_each_pair's_order": {"disagree": 0}}, "DD-r²SCAN against HSE06": {"on_each_member's_sign": {"agree": 2, "disagree": 0}, "on_each_pair's_order": {"disagree": 0}, "mean_difference": 0.005, "mean_absolute_difference_as_percent_of_the_mean_size": 2.4, "mean_absolute_difference_in_changes_between_members_as_percent_of_their_mean_size": 17.6}, "HISS against HSE06": {"on_each_member's_sign": {"agree": 2, "disagree": 0}, "on_each_pair's_order": {"disagree": 0}, "mean_difference": 0.105, "mean_absolute_difference_as_percent_of_the_mean_size": 17.1, "mean_absolute_difference_in_changes_between_members_as_percent_of_their_mean_size": 29.4}, "r²SCAN against HSE06": {"on_each_member's_sign": {"agree": 2, "disagree": 0}, "on_each_pair's_order": {"disagree": 0}, "mean_difference": -0.085, "mean_absolute_difference_as_percent_of_the_mean_size": 13.8, "mean_absolute_difference_in_changes_between_members_as_percent_of_their_mean_size": 52.9}}}, {"quantity": "the classical barrier to capturing a hole, in eV, where the level is in the gap and the curves give one under 2.5", "methods_and_checks": ["DFT, in supercells of 120 to 224 sites, with the screened hybrid HSE06, r²SCAN with 1/ε∞ of exact exchange (DD-r²SCAN), the middle-range hybrid HISS and plain r²SCAN. Each has its own band edges and its own curves, along the line between the two charges' minima. A small v is a vacancy. These missed their lab check: half of 16 in HSE06 were 0.12 to 2.3 eV where the measured activation energy is under 0.09, so a high one doesn't show that the real capture is slow."], "members": [{"member": "(+3/+2)", "note": "It lies on the quasi-cubic site of Si. +2 is never the stable charge. Its own record has further notes. In Al_Si–C_i(+2), Al has left its site.", "HSE06": 0.04, "DD-r²SCAN": 0.02, "HISS": 0.02}, {"member": "(0/-1)", "note": "It lies on the quasi-cubic site of Si."}]}]}